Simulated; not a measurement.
{"formula": "CdZnTeSe", "space_group": "R3m", "property": "surface energy and band edges", "of": {"face": "(0 1 -1 8)", "terminations": ["half a plane of CdSe, with ZnTe at 2.00 Å beneath it as cut", "half a plane of CdSe, with ZnTe at 0.15 Å beneath it as cut"]}, "method": {"name": "r²SCAN+rVV10 on a slab, with HSE06 for the band edges that are marked so", "program": "dft", "known_error": "In our tests on ten faces, ionisation energies were on average 0.4 eV off in HSE06 and 0.8 in r²SCAN, and up to 1.1 and 1.7 too low (MgO), and seven faces' affinities 0.3 and 0.4 eV off on average, and up to 0.9 and 1.2; the surface energy is untested."}, "notes": ["The band edges are the crystal's own, and leave out the face's states in the gap, which either side may hold.", "The cut leaves half of one plane on each side, and a face that ends in a whole plane can have very different values.", "The cut breaks 2.9 Cd–Te (2.81 Å), 1.9 Cd–Se (2.65 Å), 1.9 Zn–Te (2.64 Å) and 1.0 Zn–Se (2.44 Å) bonds per nm², for the two new faces together.", "The slab's two sides differ, so its energy and stress are their means, and any pair of numbers is in the order of the terminations.", "The slab is bare and stoichiometric. A learned potential (PET-OMat) chose its cut and starting positions, from which r²SCAN+rVV10 relaxed it, with its middle held. A reconstruction may have been missed.", "The remaining notes are on the crystal's structure and ground state.", "Without spin–orbit coupling, a narrow gap in r²SCAN+rVV10 of a compound of Sb, Te, Hg or Tl can be too wide as well as too narrow.", "With spin–orbit coupling a gap in r²SCAN+rVV10 is usually too narrow, so it needn't be nearer the real one than the gap without."], "values": {"mean_surface_energy_J_per_m2": 0.52, "ionisation_energy_eV": [5.56, 5.74], "electron_affinity_eV": [4.39, 4.57], "ionisation_energy_hse06_eV": [5.83, 6.02], "electron_affinity_hse06_eV": [4.18, 4.37], "filled_surface_states_above_valence_top_eV": 0.55, "mean_tensile_surface_stress_averaged_over_directions_N_per_m": 0.2, "outer_atoms_move_out_from_slab_middle_A": [{"Cd": -0.55, "Se": 0.22}, {"Cd": -0.54, "Se": 0.18}]}, "structure": {"cell": {"a": 4.308, "c": 21.078}, "sites": [["Cd", "3a", 0, 0, 0], ["Zn", "3a", 0, 0, 0.4918], ["Te", "3a", 0, 0, 0.8666], ["Se", "3a", 0, 0, 0.3761]], "relaxed_in": "r²SCAN+rVV10", "starting_structure": "a calculated one from the Alexandria database", "slab": {"atoms": 80, "thickness_A": 21.5, "surface_cell": {"a": 4.31, "b": 24.36, "gamma": 90.0}}}, "ground_state": {"method": "r²SCAN+rVV10", "program": "dft", "energy_above_hull_meV_per_atom": 32, "magnetic_order": "none"}, "notes_on_the_results": {"notes": ["The values leave out spin–orbit coupling, which takes the crystal's gap from 1.18 to 0.94 eV, and can move both band edges.", "Another cut of this face gives 0.46 J/m², as the mean of its two sides."]}, "run_times": {"this_property": ["The learned potential PET-OMat, first guess at the structure, which DFT may not use (4 atoms): 16 s on 4 vCPUs (AMD EPYC).", "The learned potential PET-OMat, screening and relaxations of candidate slabs, 4 runs (at most 128 atoms): from 52 s (1 face) to 2.7 min (12 faces) on 16 vCPUs (AMD EPYC), summing to 5.6 min.", "r²SCAN+rVV10 relaxation in a fixed cell, 6 runs (cell with vacuum): from 32 s (28 atoms, 9 k-points, 4 steps) to 4.1 min (80 atoms, 6 k-points, 7 steps) on 16 vCPUs (AMD EPYC), summing to 9.6 min.", "r²SCAN+rVV10 single point, 18 runs: from 23 s (28 atoms, 10 k-points, cell with vacuum) to 5.0 min (80 atoms, 14 k-points, cell with vacuum) on 16 vCPUs (AMD EPYC), summing to 32 min.", "r²SCAN+rVV10 single point, 9 runs: from 13 s (4 atoms, 108 k-points) to 2.9 min (4 atoms, 1,872 k-points) on 4 vCPUs (AMD EPYC), summing to 8.2 min.", "r²SCAN+rVV10 single point with band energies, 3 runs (cell with vacuum): from 1.7 min (40 atoms, 10 k-points, bands at 21 k-points) to 7.3 min (80 atoms, 14 k-points, bands at 15 k-points) on 16 vCPUs (AMD EPYC), summing to 11 min.", "r²SCAN+rVV10 single point with band energies, 2 runs (4 atoms, bands at 1 k-point): 9 s (64 k-points) and 12 s (196 k-points) on 4 vCPUs (AMD EPYC).", "HSE06 single point (4 atoms, 196 k-points): 17 s on 16 vCPUs (AMD EPYC).", "HSE06 single point, 2 runs (28 atoms, cell with vacuum): 8.3 min (4 k-points) and 10 min (3 k-points) on 16 vCPUs (AMD EPYC).", "HSE06 single point (56 atoms, 4 k-points, cell with vacuum): 46 min on 32 vCPUs (AMD EPYC).", "Together these used 46 vCPU-hours.", "These runs were for 7 cuts of its faces together."]}}